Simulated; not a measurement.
{"layers_of": "CO", "formula": "CO", "series": "Only the coverage changes.", "face": "Rh(111)", "about": "Part of a network of reactions for the thermal atomic layer deposition of Rh on itself. The slab was cut from the crystal at rev-vdW-DF2's lattice (a = 3.811 Å), and is 6.6 Å thick, with its lowest 50% of atoms held. In rev-vdW-DF2's tests of this slab with Cl, CO and an adatom, a finer k-mesh than the energies' moved an energy of adsorption by up to 0.01 eV (0.6%), a wider cell (where the site was the same) by 0.04 eV (2.1%), and more held layers by 0.06 eV (3.0%), where the percentages are of those energies' mean size. The clean slab has no moment in rev-vdW-DF2, but r²SCAN+rVV10 has a magnetic state that is 3 meV an atom lower, which isn't used.", "method": "Plane-wave PAW DFT in our DFT code. rev-vdW-DF2 made the structures and vibrations, from starts that learned potentials proposed, and r²SCAN+rVV10, optB88-vdW and RPBE are single points on those structures. optB88-vdW is close kin to rev-vdW-DF2, so their agreement shows little. RPBE has no dispersion, so it binds large fragments too weakly, to the slab and to each other. A star marks what is adsorbed. Energies are electronic, with no zero-point energy unless they say so. PET-MAD ran with D3 dispersion. The slab is Rh64, with its lowest 32 atoms held, in a cell of 1.01 nm² by 25 Å, with a dipole correction. Its k-mesh is 2×2 shifted for structures and 3×3 shifted for energies, which are extrapolated from a Gaussian smearing of 0.2 eV. Each energy had a search for lower electronic states. rev-vdW-DF2's also tested for a magnet, and the other methods have spin only where it found one. Each layer is the lowest that was found with every copy whole and touching the slab, and with no atom of the slab over about 1.8 Å from its site. It has to repeat with the cell, so an order that doesn't fit is missed. Copies may not come within bonding distance, of about 1.25 single bonds, except by metal, Si or B atoms, or as bare P. Nothing here tests a layer against breaking up, or against a compound of the film.", "known_errors": ["Against 9 binding energies of H, O and small molecules on Ru, Rh and Ir, derived from measurements, the mean absolute error was 0.33 eV (29% of the mean size) in rev-vdW-DF2, 0.49 (43%) in r²SCAN+rVV10, 0.33 (29%) in optB88-vdW and 0.29 (25%) in RPBE. In rev-vdW-DF2, all of them were too strong. RPBE's error is mostly that of NH₃ and two alkanes, which it binds too weakly or not at all. In rev-vdW-DF2, 7 differences between them of over 0.2 eV (0.61 on average) were 25% off, and 100% had the right sign. So rev-vdW-DF2 missed our pass mark (0.2 eV and 25%, with differences under 50% off and 85% right in sign). Trends between faces are barely tested. No measured case had a halogen, a precursor or a large ligand, or was on Mo or a compound.", "Against the 7 densest layers seen in vacuum on Ru and Rh, the mean absolute error was 0.10 of a layer (17% of the mean size) in rev-vdW-DF2, 0.14 (23%) in r²SCAN+rVV10, 0.10 (17%) in optB88-vdW and 0.08 (14%) in RPBE. Ours end where one more molecule binds by under 30 kT, partly at assumed temperatures, and Cl's and Br's were 56% and 31% too dense in rev-vdW-DF2, though slow sticking may limit the measured ones. Against 2 measured falls of binding with coverage on Ru, the mean absolute error was 0.18 eV (41% of the mean size) in rev-vdW-DF2, 0.15 (34%) in r²SCAN+rVV10, 0.18 (40%) in optB88-vdW and 0.07 (16%) in RPBE. So rev-vdW-DF2 met our pass mark (20% in the layers, and 0.2 eV and 50% in the falls). No measured case was of a large ligand, or on Mo or a compound.", "For 42 random fragments and faces, a search twice as long from another seed differed by 0.010 eV a copy on average over 216 counts (4% of their mean change with coverage), and 0.24 at worst, where no atom of the slab had moved by over 0.8 Å. Where one had, it was 0.037 eV a copy on average over 69 counts (11% of their mean change with coverage), and 0.23 at worst.", "In 54 random cases with no spin in the narrower cells, VASP's r²SCAN+rVV10 gave the changes in a copy's mean energy with coverage within 0.011 eV of this program's on average (2.4% of their mean size), and 0.05 eV at worst."], "search": "At each count the learned potential PET-MAD began 64 to 96 relaxations, of ordered and random arrangements and of changes to the lowest. Another learned potential also ranked the lowest, with short anneals. DFT relaxed up to 5 of each count, and a lower one may exist.", "reaction": "CO(g) → CO*", "how_to_read": "A further copy's energy is the mean for those added since the row before. Structures have z from the clean slab's highest atom. Only the last listed copy vibrates, with everything else still, and it needn't be a typical one.", "clean_face_in_rev-vdW-DF2": {"sides_Å": [[10.78, 0.0], [-5.39, 9.34]], "repeats_of_its_smallest_cell": 16, "work_function_eV": 5.43, "highest_atoms_Å": "Rh -0.01 0.00 -2.17; Rh -1.35 2.34 -2.17; Rh -2.70 4.67 -2.17; Rh -4.05 7.00 -2.17; Rh 2.69 0.00 -2.17; Rh 1.34 2.34 -2.17; Rh -0.01 4.67 -2.17; Rh -1.35 7.01 -2.17; Rh 5.38 0.00 -2.17; Rh 4.04 2.34 -2.17; Rh 2.69 4.67 -2.17; Rh 1.34 7.01 -2.17; Rh 8.08 0.00 -2.17; Rh 6.73 2.34 -2.17; Rh 5.38 4.67 -2.17; Rh 4.04 7.01 -2.17; Rh -0.01 1.56 0.00; Rh -1.35 3.89 0.00; Rh -2.70 6.23 0.00; Rh -4.05 8.56 0.00; Rh 2.69 1.56 0.00; Rh 1.34 3.89 0.00; Rh -0.01 6.23 0.00; Rh -1.36 8.56 0.00; Rh 5.38 1.56 0.00; Rh 4.04 3.89 0.00; Rh 2.69 6.23 0.00; Rh 1.34 8.56 0.00; Rh 8.08 1.56 0.00; Rh 6.73 3.89 0.00; Rh 5.38 6.23 0.00; Rh 4.03 8.56 0.00"}, "layers": [{"copies": 1, "per_nm²": 1.0, "each_further_copy_eV": {"rev-vdW-DF2": -2.1, "r²SCAN+rVV10": -2.3, "optB88-vdW": -2.0, "RPBE": -1.58, "range": "0.72 eV, 36% of their mean size (0.30 eV without RPBE)", "signs": "agree"}, "in_rev-vdW-DF2": {"copies_by_their_bonds": {"C to 3 Rh": 1}, "bonds_to_the_slab_Å": {"C–Rh": "2.07 to 2.08"}, "mean_bader_charge_e": -0.33, "work_function_eV": 5.77, "largest_move_of_a_slab_atom_Å": 0.08, "the_last_copy's_wavenumbers_cm-1": "149 152 295 297 335 1731", "structure_Å": "C 6.74 7.00 1.41; O 6.73 7.00 2.60"}}, {"copies": 4, "per_nm²": 4.0, "each_further_copy_eV": {"rev-vdW-DF2": -2.06, "r²SCAN+rVV10": -2.24, "optB88-vdW": -1.96, "RPBE": -1.53, "range": "0.71 eV, 36% of their mean size (0.28 eV without RPBE)", "signs": "agree"}, "mean_of_all_copies_eV": {"rev-vdW-DF2": -2.07, "r²SCAN+rVV10": -2.26, "optB88-vdW": -1.97, "RPBE": -1.54}, "in_rev-vdW-DF2": {"copies_by_their_bonds": {"C to 3 Rh": 4}, "bonds_to_the_slab_Å": {"C–Rh": "2.08 to 2.09"}, "to_the_nearest_other_copy_Å": "4.67", "mean_bader_charge_e": -0.29, "work_function_eV": 6.57, "largest_move_of_a_slab_atom_Å": 0.07, "the_last_copy's_wavenumbers_cm-1": "148 150 279 284 333 1753", "structure_Å": "C 2.69 9.34 1.43; O 2.68 9.34 2.61; C 8.08 4.67 1.43; O 8.07 4.67 2.61; C -2.70 9.34 1.43; O -2.71 9.34 2.61; C 2.69 4.67 1.43; O 2.68 4.67 2.61"}}, {"copies": 6, "per_nm²": 6.0, "each_further_copy_eV": {"rev-vdW-DF2": -1.97, "r²SCAN+rVV10": -2.15, "optB88-vdW": -1.89, "RPBE": -1.39, "range": "0.76 eV, 41% of their mean size (0.26 eV without RPBE)", "signs": "agree"}, "mean_of_all_copies_eV": {"rev-vdW-DF2": -2.04, "r²SCAN+rVV10": -2.22, "optB88-vdW": -1.95, "RPBE": -1.49}, "in_rev-vdW-DF2": {"copies_by_their_bonds": {"C to 3 Rh": 6}, "bonds_to_the_slab_Å": {"C–Rh": "2.07 to 2.13"}, "to_the_nearest_other_copy_Å": "3.15 to 3.16", "mean_bader_charge_e": -0.26, "work_function_eV": 6.9, "largest_move_of_a_slab_atom_Å": 0.15, "the_last_copy's_wavenumbers_cm-1": "127 138 260 284 347 1802", "structure_Å": "C 2.72 9.35 1.47; O 2.83 9.40 2.65; C -2.73 4.68 1.47; O -2.83 4.73 2.65; C -2.73 9.35 1.48; O -2.85 9.40 2.66; C 2.72 4.68 1.47; O 2.81 4.73 2.65; C -0.01 3.09 1.54; O -0.01 2.97 2.71; C 0.00 7.76 1.55; O 0.00 7.64 2.72"}}, {"copies": 8, "per_nm²": 7.9, "each_further_copy_eV": {"rev-vdW-DF2": -1.94, "r²SCAN+rVV10": -2.12, "optB88-vdW": -1.87, "RPBE": -1.35, "range": "0.77 eV, 42% of their mean size (0.25 eV without RPBE)", "signs": "agree"}, "mean_of_all_copies_eV": {"rev-vdW-DF2": -2.01, "r²SCAN+rVV10": -2.19, "optB88-vdW": -1.93, "RPBE": -1.46}, "in_rev-vdW-DF2": {"copies_by_their_bonds": {"C to 3 Rh": 8}, "bonds_to_the_slab_Å": {"C–Rh": "2.10 to 2.13"}, "to_the_nearest_other_copy_Å": "3.13", "mean_bader_charge_e": -0.23, "work_function_eV": 7.17, "largest_move_of_a_slab_atom_Å": 0.13, "the_last_copy's_wavenumbers_cm-1": "126 137 254 282 346 1809", "structure_Å": "C 2.69 9.37 1.52; O 2.68 9.50 2.70; C -2.70 4.70 1.52; O -2.71 4.83 2.70; C -2.70 9.37 1.52; O -2.71 9.50 2.70; C 2.69 4.70 1.52; O 2.69 4.83 2.70; C 5.39 3.10 1.55; O 5.38 2.98 2.72; C 0.00 3.10 1.55; O -0.01 2.98 2.72; C 0.00 7.77 1.55; O -0.01 7.64 2.72; C 5.39 7.77 1.55; O 5.38 7.64 2.72"}}, {"copies": 10, "per_nm²": 9.9, "each_further_copy_eV": {"rev-vdW-DF2": -1.62, "r²SCAN+rVV10": -1.86, "optB88-vdW": -1.6, "RPBE": -0.91, "range": "0.95 eV, 63% of their mean size (0.26 eV without RPBE)", "signs": "agree"}, "mean_of_all_copies_eV": {"rev-vdW-DF2": -1.93, "r²SCAN+rVV10": -2.13, "optB88-vdW": -1.86, "RPBE": -1.35}, "in_rev-vdW-DF2": {"copies_by_their_bonds": {"C to 3 Rh": 6, "C to 2 Rh": 2, "C to 1 Rh": 2}, "bonds_to_the_slab_Å": {"C–Rh": "1.85 to 2.15"}, "to_the_nearest_other_copy_Å": "2.87 to 3.08", "mean_bader_charge_e": -0.19, "work_function_eV": 7.07, "largest_move_of_a_slab_atom_Å": 0.21, "the_last_copy_is_bonded": "C to 3 Rh", "the_last_copy's_wavenumbers_cm-1": "133 167 271 298 342 1801", "structure_Å": "C -0.07 3.15 1.57; O -0.04 3.14 2.75; C 2.64 4.69 1.50; O 2.65 4.77 2.68; C 0.60 7.33 1.64; O 0.55 7.23 2.81; C 7.42 0.48 1.64; O 7.48 0.58 2.81; C -2.67 4.65 1.56; O -2.69 4.66 2.73; C 5.29 6.28 1.99; O 5.28 6.29 3.14; C 2.76 1.52 2.00; O 2.77 1.51 3.15; C -0.04 0.04 1.50; O -0.11 -0.01 2.68; C -2.67 7.74 1.54; O -2.61 7.79 2.71; C 5.44 3.12 1.54; O 5.42 3.03 2.71"}}, {"copies": 12, "per_nm²": 11.9, "each_further_copy_eV": {"rev-vdW-DF2": -1.58, "r²SCAN+rVV10": -1.8, "optB88-vdW": -1.54, "RPBE": -0.76, "range": "1.04 eV, 73% of their mean size (0.26 eV without RPBE)", "signs": "agree"}, "mean_of_all_copies_eV": {"rev-vdW-DF2": -1.88, "r²SCAN+rVV10": -2.07, "optB88-vdW": -1.81, "RPBE": -1.25}, "in_rev-vdW-DF2": {"copies_by_their_bonds": {"C to 3 Rh": 8, "C to 1 Rh": 4}, "bonds_to_the_slab_Å": {"C–Rh": "1.86 to 2.13"}, "to_the_nearest_other_copy_Å": "3.10 to 3.13", "mean_bader_charge_e": -0.17, "work_function_eV": 7.06, "largest_move_of_a_slab_atom_Å": 0.12, "the_last_copy_is_bonded": "C to 3 Rh", "the_last_copy's_wavenumbers_cm-1": "155 158 297 302 339 1811", "structure_Å": "C 4.05 7.00 1.53; O 4.05 6.99 2.71; C -4.04 8.55 1.98; O -4.03 8.55 3.13; C 6.74 2.33 1.53; O 6.75 2.33 2.71; C -1.34 3.88 1.98; O -1.34 3.88 3.13; C 1.35 8.55 1.98; O 1.36 8.55 3.13; C 1.35 2.33 1.54; O 1.36 2.33 2.71; C 4.05 3.88 1.98; O 4.05 3.88 3.13; C -1.34 7.00 1.53; O -1.34 6.99 2.71; C 4.04 0.78 1.56; O 4.04 0.78 2.74; C -4.04 5.44 1.56; O -4.04 5.44 2.74; C 1.35 5.44 1.56; O 1.35 5.44 2.74; C -6.74 10.11 1.56; O -6.74 10.11 2.74"}}, {"copies": 13, "per_nm²": 12.9, "each_further_copy_eV": {"rev-vdW-DF2": -0.69, "r²SCAN+rVV10": -0.83, "optB88-vdW": -0.4, "RPBE": 0.52, "range": "1.35 eV, 221% of their mean size (0.43 eV without RPBE)", "signs": "differ, but only by RPBE's"}, "mean_of_all_copies_eV": {"rev-vdW-DF2": -1.78, "r²SCAN+rVV10": -1.98, "optB88-vdW": -1.7, "RPBE": -1.11}, "in_rev-vdW-DF2": {"copies_by_their_bonds": {"C to 3 Rh": 12, "C to 1 Rh": 1}, "bonds_to_the_slab_Å": {"C–Rh": "1.86 to 2.23"}, "to_the_nearest_other_copy_Å": "2.82 to 2.94", "mean_bader_charge_e": -0.18, "work_function_eV": 7.44, "largest_move_of_a_slab_atom_Å": 0.21, "the_last_copy_is_bonded": "C to 3 Rh", "the_last_copy's_wavenumbers_cm-1": "204 204 337 364 378 1832", "structure_Å": "C 1.34 6.82 1.56; O 1.35 6.81 2.73; C 6.76 5.29 1.61; O 6.74 5.30 2.78; C 1.35 3.89 2.02; O 1.35 3.88 3.16; C -1.20 2.42 1.56; O -1.18 2.42 2.73; C 6.72 2.48 1.58; O 6.73 2.47 2.75; C 5.26 -0.06 1.58; O 5.27 -0.07 2.75; C 8.21 -0.08 1.58; O 8.20 -0.07 2.75; C 3.89 5.35 1.59; O 3.87 5.35 2.76; C -2.56 7.83 1.61; O -2.57 7.85 2.78; C -1.17 5.34 1.59; O -1.17 5.34 2.76; C 1.35 0.95 1.59; O 1.34 0.96 2.76; C 5.27 7.85 1.61; O 5.27 7.85 2.78; C 3.87 2.43 1.56; O 3.87 2.43 2.73"}}, {"copies": 14, "per_nm²": 13.9, "each_further_copy_eV": {"rev-vdW-DF2": 0.78, "r²SCAN+rVV10": 0.49, "optB88-vdW": 0.73, "RPBE": 1.63, "range": "1.14 eV, 126% of their mean size (0.29 eV without RPBE)", "signs": "agree"}, "mean_of_all_copies_eV": {"rev-vdW-DF2": -1.6, "r²SCAN+rVV10": -1.8, "optB88-vdW": -1.53, "RPBE": -0.92}, "in_rev-vdW-DF2": {"copies_by_their_bonds": {"C to 3 Rh": 7, "C to 1 Rh": 5, "C to 2 Rh": 2}, "bonds_to_the_slab_Å": {"C–Rh": "1.85 to 2.30"}, "to_the_nearest_other_copy_Å": "2.54 to 2.95", "mean_bader_charge_e": -0.15, "work_function_eV": 7.06, "largest_move_of_a_slab_atom_Å": 0.24, "the_last_copy_is_bonded": "C to 3 Rh", "the_last_copy's_wavenumbers_cm-1": "242 264 347 368 411 1807", "structure_Å": "C 6.74 5.33 1.62; O 6.74 5.31 2.80; C 1.35 4.04 2.01; O 1.35 4.14 3.15; C -0.01 1.43 2.00; O -0.02 1.36 3.15; C 4.28 3.52 1.98; O 4.42 3.41 3.11; C -2.71 8.04 1.57; O -2.73 8.05 2.74; C 2.69 1.42 2.01; O 2.70 1.35 3.15; C 5.41 8.06 1.57; O 5.42 8.06 2.74; C 3.87 6.00 1.67; O 3.83 6.01 2.84; C 2.85 9.34 1.54; O 2.85 9.34 2.71; C 1.35 6.96 1.53; O 1.35 6.97 2.70; C -0.16 9.34 1.54; O -0.16 9.33 2.71; C -1.16 5.99 1.67; O -1.13 6.00 2.83; C 9.18 3.51 1.99; O 9.04 3.41 3.12; C 6.73 2.35 1.51; O 6.73 2.30 2.68"}}, {"copies": 16, "per_nm²": 15.9, "each_further_copy_eV": {"rev-vdW-DF2": -0.17, "r²SCAN+rVV10": -0.31, "optB88-vdW": 0.12, "RPBE": 1.14, "range": "1.45 eV, 333% of their mean size (0.43 eV without RPBE)", "signs": "differ"}, "mean_of_all_copies_eV": {"rev-vdW-DF2": -1.42, "r²SCAN+rVV10": -1.61, "optB88-vdW": -1.32, "RPBE": -0.66}, "in_rev-vdW-DF2": {"copies_by_their_bonds": {"C to 3 Rh": 16}, "bonds_to_the_slab_Å": {"C–Rh": "2.11 to 2.13"}, "to_the_nearest_other_copy_Å": "2.69", "mean_bader_charge_e": -0.17, "work_function_eV": 7.61, "largest_move_of_a_slab_atom_Å": 0.18, "the_last_copy's_wavenumbers_cm-1": "270 273 357 433 439 1865", "structure_Å": "C 0.02 3.11 1.61; O 0.01 3.11 2.78; C 2.71 3.11 1.61; O 2.71 3.11 2.78; C -1.33 5.44 1.61; O -1.34 5.45 2.78; C 5.41 7.78 1.61; O 5.40 7.78 2.78; C 5.41 3.11 1.61; O 5.40 3.11 2.78; C 6.76 0.77 1.61; O 6.75 0.78 2.78; C 0.02 7.78 1.61; O 0.01 7.78 2.78; C 4.06 0.77 1.61; O 4.05 0.78 2.78; C -2.68 7.78 1.61; O -2.68 7.78 2.78; C 6.76 5.44 1.61; O 6.75 5.45 2.78; C 4.06 5.44 1.61; O 4.05 5.45 2.78; C 9.45 0.77 1.61; O 9.44 0.78 2.78; C 1.36 0.77 1.61; O 1.36 0.78 2.78; C 8.10 3.11 1.61; O 8.10 3.11 2.78; C 1.36 5.44 1.61; O 1.36 5.45 2.78; C 2.71 7.78 1.61; O 2.71 7.78 2.78"}}, {"copies": 17, "per_nm²": 16.9, "mean_of_all_copies_eV": {"rev-vdW-DF2": -1.08, "r²SCAN+rVV10": -1.26, "optB88-vdW": -0.99, "RPBE": -0.32}, "in_rev-vdW-DF2": {"copies_by_their_bonds": {"C to 3 Rh": 16, "C to 1 Rh": 1}, "bonds_to_the_slab_Å": {"C–Rh": "1.98 to 2.17"}, "to_the_nearest_other_copy_Å": "2.22 to 2.71", "mean_bader_charge_e": -0.17, "work_function_eV": 7.3, "largest_move_of_a_slab_atom_Å": 1.21, "the_last_copy_is_bonded": "C to 3 Rh", "the_last_copy's_wavenumbers_cm-1": "270 323 407 437 569 1733", "structure_Å": "C -0.03 3.04 1.55; O -0.05 2.99 2.71; C 2.70 3.14 1.60; O 2.70 3.14 2.78; C -1.43 5.46 1.55; O -1.49 5.48 2.71; C 5.38 7.78 1.60; O 5.38 7.78 2.78; C 5.43 3.05 1.55; O 5.44 2.99 2.71; C 6.69 0.85 1.55; O 6.65 0.90 2.71; C 0.02 7.78 1.60; O 0.01 7.78 2.78; C 4.03 0.77 1.57; O 4.03 0.78 2.74; C -2.69 7.81 1.57; O -2.69 7.80 2.74; C 6.82 5.46 1.55; O 6.88 5.48 2.71; C 2.69 6.23 3.28; O 2.69 6.24 4.41; C 9.48 0.85 1.55; O 9.52 0.90 2.71; C 1.38 0.77 1.57; O 1.36 0.78 2.74; C 8.09 3.12 1.56; O 8.08 3.12 2.73; C 1.05 5.28 1.79; O 0.79 5.13 2.94; C 4.34 5.28 1.78; O 4.59 5.14 2.93; C 2.70 8.14 1.79; O 2.70 8.43 2.93"}}], "denser_layers": "The search stopped once further copies bound over 3.5 eV more weakly than a lone one on PET-MAD. Beyond 16 in the cell further copies are unbound against CO(g) in every method, so those rows are forced packings. A real layer may saturate well before that, or take up more by rebuilding the face further.", "unevenness": "In rev-vdW-DF2 these counts lie above patches of a thinner and a denser layer: 14 (0.64 eV a cell). Either the copies gather into islands, or the denser layer rebuilds the face, or the cell or the search missed a lower arrangement.", "whether_the_methods_agree_on_further_copies": {"margin_eV": 0.05, "on_each_member's_sign": {"agree": 7, "disagree": 2}, "on_each_pair's_order": {"agree": 33, "disagree": 0, "too_close_to_tell": 3}}, "doubts": ["Some of these results are doubtful; see the notes after them."], "notes_on_the_results": {"doubts": ["With 17 in the cell, atoms of the slab move by up to 1.2 Å, which the listed structures don't show. So those energies include a lifting of atoms or a rebuilding of the face, which wasn't searched for itself. They can lie several eV a cell above the lowest, so no further copy's energy is listed between such a row and the next."]}, "run_times": ["a search for a fragment's layers with the learned potential PET-MAD (104 atoms): 1,546 s on 16 vCPUs (AMD EPYC).", "anneals by molecular dynamics, and relaxations with a learned potential, and not DFT, 10 runs (66 to 98 atoms): 79 to 118 s each on one shared H100.", "relaxations with a learned potential, and not DFT, 10 runs (66 to 98 atoms): 1 to 2 s each on one shared H100.", "rev-vdW-DF2 relaxation of a slab in our DFT code, 40 runs (64 to 98 atoms): 27 to 188 s each on 16 vCPUs (AMD EPYC).", "rev-vdW-DF2 single point on a slab in our DFT code, with a search for lower electronic states, 12 runs (64 to 98 atoms): 18 to 343 s each on 16 vCPUs (AMD EPYC).", "r²SCAN+rVV10 single point on a slab in our DFT code, with a search for lower electronic states, 11 runs (64 to 98 atoms): 101 to 259 s each on 16 vCPUs (AMD EPYC).", "optB88-vdW single point on a slab in our DFT code, with a search for lower electronic states, 11 runs (64 to 98 atoms): 40 to 80 s each on 16 vCPUs (AMD EPYC).", "RPBE single point on a slab in our DFT code, with a search for lower electronic states, 11 runs (64 to 98 atoms): 29 to 54 s each on 16 vCPUs (AMD EPYC).", "rev-vdW-DF2 force constants of an adsorbate by finite differences in our DFT code, 10 runs (66 to 98 atoms): 151 to 238 s each on 16 vCPUs (AMD EPYC)."]}